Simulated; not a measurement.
{"material": "amorphous Hf₆₂Si₃₈ oxide", "family": "amorphous high-κ oxides", "design": {"base": "Hf", "second": "Si", "second_percent": 38, "third": null, "third_percent": 0, "fourth": null, "fourth_percent": 0, "nitrogen": 0}, "nominal_atomic_percent": {"Hf": 20.67, "O": 66.67, "Si": 12.67}, "method": "One cell of this glass, which learned potentials quenched from the melt and DFT then relaxed. One cell's values scatter about the glass's. Springs kept the hot anions from pairing. So fast a quench leaves more disorder than a real glass has, and the composition may really crystallise or unmix. VASP then calculated the cells in r²SCAN+rVV10 at one k-point, without spin. A cell counts as relaxed if no force is over 0.15 eV/Å. A learned potential proposes how the ions follow a strain or a field, and directions in which it slides are pinned. That can leave one cell's modulus a fifth too high. The moduli are Voigt's averages, an upper bound. Neighbours are counted within 1.32 times the cation's usual distance to its three nearest anions, and their means are over the cations. The mean bond length averages each kind of bond's median. The formation energy is from the elements' crystals and molecules, whose runs had their own cutoff and k-meshes, with no correction. The electrons' responses are plain r²SCAN's. The spectrum is of independent electrons on a finer mesh, with the empty bands raised by HSE06's shift. Tauc's line is fitted where α is 30,000 to 200,000 per cm, and no gap is given where it ends well below the cells' lowest transitions. The index is at 633 nm, from ε∞ in a finite field, with that spectrum's dispersion.", "check_against_measurements": {"summary": "Against measurements on dense films and bulk glasses of oxides and oxynitrides, this method's mean error, and its root-mean-square error in a change, were: density 1% low and 5% (45 cases); Young's modulus 18% low and 21% (29 cases); index 1% high and 3% (34 cases); dielectric constant κ 3% low and 37% (76 cases); Tauc gap 13% low and 23% (31 cases, and 1 with no value). Over amorphous materials of all sorts, they were 1% high and 2% for 50 bond lengths, and 1% high and 13% for 53 coordination numbers. No formation energy or thermal conductivity was compared.", "properties": {"density": {"bar": "met", "least_change_taken_as_resolved": "12%"}, "Young's modulus": {"bar": "missed, with an error in a change of 21% (23% among films), against a bar of 11% and 64% for predicting no change", "least_change_taken_as_resolved": "26%"}, "refractive index": {"bar": "missed, with an error in a change of 4.1% among films, against a bar of 3.5% and 19% for predicting no change", "least_change_taken_as_resolved": "7%"}, "dielectric constant κ": {"bar": "missed, with an error in a change of 37% (45% among films), against a bar of 15% and 90% for predicting no change", "least_change_taken_as_resolved": "57%"}, "Tauc gap": {"bar": "missed, with an error in a change of 23%, against a bar of 9% and 39% for predicting no change", "least_change_taken_as_resolved": "26%"}, "mean bond length": {"bar": "missed, with an error in a change of 2.7% among films, against a bar of 2% and 22% for predicting no change", "least_change_taken_as_resolved": "4%"}, "mean coordination number": {"bar": "missed, with an error in a change of 13% (15% among films), against a bar of 10% and 69% for predicting no change", "least_change_taken_as_resolved": "17%"}}}, "atoms_in_the_cell": {"Hf": 21, "O": 68, "Si": 13}, "density_g_per_cm3": 6.662, "youngs_modulus_gpa": 72.106, "mean_coordination": 5.265, "mean_bond_length_angstrom": 1.966, "formation_energy_ev_per_atom": -3.388, "static_dielectric_constant": 12.404, "refractive_index": 1.869, "tauc_gap_ev": 5.758, "bulk_modulus_gpa": 58.523, "shear_modulus_gpa": 27.848, "electronic_dielectric_constant": 3.413, "hse06_gap_between_levels_at_gamma_ev": 5.576, "failures": [], "structure_from_the_learned_potential": {"cubic_cell_side_angstrom": 10.95, "positions_angstrom": {"Hf": [[3.4, 3.274, 8.805], [1.464, 5.884, 3.786], [4.315, 6.585, 2.536], [6.512, 4.32, 4.067], [0.437, 3.622, 7.079], [3.587, 8.14, 10.152], [1.821, 10.887, 9.492], [1.12, 8.433, 0.96], [9.025, 10.669, 10.857], [7.047, 7.558, 3.956], [4.533, 6.729, 7.11], [8.556, 1.588, 2.697], [3.848, 1.238, 4.228], [7.019, 8.808, 8.914], [10.929, 5.33, 0.949], [6.815, 1.44, 8.819], [10.876, 2.296, 10.464], [6.214, 9.715, 1.027], [1.978, 8.99, 6.971], [8.475, 5.492, 7.114], [1.078, 6.483, 8.416]], "O": [[0.683, 6.83, 2.122], [0.77, 6.503, 10.479], [2.888, 5.032, 2.102], [3.262, 10.453, 8.034], [8.704, 0.277, 4.118], [4.311, 4.687, 7.104], [2.569, 4.891, 5.084], [8.344, 5.73, 9.032], [0.197, 3.037, 5.223], [0.479, 4.309, 2.965], [0.106, 8.036, 7.06], [2.6, 2.847, 6.762], [0.453, 10.501, 7.937], [3.653, 10.307, 3.483], [5.686, 8.096, 2.333], [7.521, 3.413, 2.3], [7.227, 1.668, 6.913], [1.797, 9.56, 5.136], [2.484, 9.75, 0.035], [7.73, 8.463, 0.07], [7.794, 2.705, 4.534], [8.32, 8.147, 2.58], [2.445, 7.015, 6.889], [10.09, 8.911, 0.73], [0.08, 6.587, 4.888], [5.822, 2.615, 0.534], [9.18, 3.562, 6.762], [7.763, 10.81, 1.658], [3.216, 7.438, 0.971], [2.08, 2.066, 3.775], [10.473, 1.963, 2.855], [7.704, 3.141, 9.29], [0.171, 0.241, 10.613], [9.122, 0.722, 8.972], [4.612, 3.234, 4.868], [1.346, 9.431, 2.566], [5.515, 4.852, 2.183], [4.514, 0.463, 5.921], [3.608, 4.252, 10.555], [4.974, 2.099, 8.747], [10.542, 5.483, 7.448], [9.036, 10.524, 6.606], [6.022, 10.289, 7.872], [9.223, 6.33, 0.907], [6.954, 4.349, 6.204], [4.214, 8.776, 6.56], [10.901, 2.511, 8.558], [5.326, 1.574, 2.917], [7.282, 9.193, 5.045], [7.814, 5.725, 3.963], [9.063, 9.228, 8.884], [8.735, 7.144, 6.093], [7.084, 4.916, 0.109], [9.212, 1.604, 0.61], [9.933, 8.985, 4.786], [9.713, 4.094, 10.678], [1.825, 8.413, 9.031], [3.993, 6.657, 8.96], [7.073, 10.75, 10.138], [2.208, 1.855, 9.681], [2.882, 7.587, 3.671], [1.205, 3.623, 0.539], [6.407, 7.33, 7.711], [1.788, 4.64, 8.392], [3.373, 2.387, 1.411], [5.316, 6.324, 4.395], [4.836, 0.157, 0.789], [5.424, 8.791, 10.235]], "Si": [[4.816, 1.639, 1.376], [4.619, 10.3, 7.049], [8.241, 4.462, 10.018], [3.532, 3.89, 5.894], [6.468, 3.949, 1.197], [8.85, 7.854, 1.112], [10.215, 7.694, 5.701], [2.462, 9.256, 3.706], [0.613, 2.777, 3.708], [8.693, 10.005, 5.108], [2.818, 3.85, 0.942], [7.837, 2.896, 6.14], [9.747, 10.484, 8.028]]}}, "structure_relaxed_by_dft": {"cubic_cell_side_angstrom": 10.904, "positions_angstrom": {"Hf": [[3.393, 3.286, 8.768], [1.455, 5.869, 3.785], [4.301, 6.584, 2.561], [6.461, 4.28, 4.077], [0.389, 3.613, 7.034], [3.584, 8.042, 10.084], [1.847, 10.848, 9.458], [1.117, 8.389, 0.922], [8.993, 10.594, 10.83], [7.035, 7.534, 4.041], [4.515, 6.682, 6.949], [8.498, 1.594, 2.654], [3.853, 1.227, 4.187], [7.004, 8.718, 8.879], [10.902, 5.302, 0.961], [6.798, 1.423, 8.818], [10.833, 2.274, 10.427], [6.174, 9.654, 1.03], [1.984, 8.974, 6.921], [8.373, 5.519, 7.078], [1.058, 6.468, 8.35]], "O": [[0.706, 6.806, 2.109], [0.781, 6.493, 10.434], [2.872, 5.008, 2.136], [3.281, 10.406, 7.997], [8.701, 0.334, 4.102], [4.268, 4.624, 7.083], [2.503, 4.832, 5.098], [8.325, 5.763, 9.009], [0.149, 2.959, 5.197], [0.474, 4.289, 2.971], [0.1, 8.028, 7.003], [2.562, 2.777, 6.753], [0.479, 10.464, 7.915], [3.686, 10.252, 3.435], [5.681, 8.049, 2.371], [7.489, 3.427, 2.295], [7.197, 1.638, 6.909], [1.791, 9.607, 5.099], [2.51, 9.669, 0.013], [7.703, 8.413, 0.099], [7.744, 2.693, 4.526], [8.282, 8.096, 2.629], [2.426, 6.99, 6.799], [10.041, 8.858, 0.762], [0.032, 6.557, 4.843], [5.813, 2.622, 0.518], [9.117, 3.584, 6.746], [7.721, 10.742, 1.67], [3.242, 7.371, 0.976], [2.071, 2.037, 3.757], [10.433, 1.958, 2.765], [7.664, 3.161, 9.232], [0.181, 0.212, 10.575], [9.086, 0.716, 8.957], [4.573, 3.211, 4.831], [1.357, 9.407, 2.522], [5.482, 4.857, 2.199], [4.522, 0.48, 5.887], [3.599, 4.259, 10.527], [4.953, 2.08, 8.73], [10.455, 5.496, 7.396], [9.032, 10.511, 6.582], [6.026, 10.207, 7.843], [9.184, 6.28, 0.95], [6.877, 4.313, 6.211], [4.214, 8.743, 6.488], [10.85, 2.495, 8.522], [5.363, 1.555, 2.892], [7.237, 9.24, 5.036], [7.768, 5.685, 3.991], [9.042, 9.179, 8.856], [8.652, 7.161, 6.015], [7.048, 4.935, 0.107], [9.137, 1.593, 0.583], [9.892, 8.984, 4.736], [9.681, 4.08, 10.63], [1.834, 8.373, 8.963], [3.987, 6.623, 8.829], [7.043, 10.666, 10.108], [2.196, 1.866, 9.658], [2.86, 7.574, 3.686], [1.208, 3.605, 0.549], [6.412, 7.236, 7.613], [1.757, 4.625, 8.333], [3.381, 2.383, 1.435], [5.265, 6.322, 4.505], [4.813, 0.157, 0.744], [5.418, 8.697, 10.191]], "Si": [[4.818, 1.629, 1.356], [4.631, 10.256, 7.004], [8.213, 4.473, 9.974], [3.482, 3.824, 5.882], [6.434, 3.966, 1.197], [8.809, 7.803, 1.158], [10.156, 7.688, 5.65], [2.455, 9.243, 3.679], [0.598, 2.74, 3.682], [8.667, 10.016, 5.083], [2.813, 3.841, 0.962], [7.79, 2.878, 6.137], [9.729, 10.446, 8.004]]}}, "run_times": ["melt and quench on the learned potential PET-MAD-S 1.6 (with VASP's single points, to correct its pressure), 6 runs (99 to 102 atoms): 5,081 to 6,735 s each on 4 vCPUs (AMD EPYC).", "r²SCAN+rVV10 relaxation in VASP, 6 runs (99 to 102 atoms): 626 to 2,358 s each on 16 vCPUs (AMD EPYC, Intel Xeon).", "r²SCAN response to a field in VASP, 4 runs (102 atoms): 1,164 to 1,713 s each on 16 vCPUs (AMD EPYC).", "r²SCAN+rVV10 force constants in VASP, 4 runs (102 atoms): 696 to 1,017 s each on 16 vCPUs (AMD EPYC).", "r²SCAN+rVV10 elastic constants in VASP, 6 runs (99 to 102 atoms): 999 to 1,406 s each on 16 vCPUs (AMD EPYC).", "HSE06 levels in VASP, 4 runs (102 atoms): 182 to 434 s each on 16 vCPUs (AMD EPYC).", "r²SCAN optical spectrum in VASP, 4 runs (102 atoms): 438 to 1,038 s each on 16 vCPUs (AMD EPYC, Intel Xeon)."]}